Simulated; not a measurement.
{"formula": "Ga2Se3", "space_group": "Cc", "property": "lattice thermal conductivity", "of": {"temperature_K": 600}, "method": {"name": "the phonons' Boltzmann equation with three-phonon, four-phonon and isotope scattering, and wave-like tunnelling between branches, on forces from r²SCAN", "program": "Our DFT code, phono3py 4.13 and FourPhonon 1.3, with our own scripts for the force constants", "known_error": "In our test of r²SCAN near 300 K on 44 crystals that are bonded in three dimensions, it lay typically 13% above single crystals' measured values and 50% above polycrystals', and one in ten was off by a factor of 2."}, "notes": ["The conductivity is a mean over directions, for the perfect lattice as it is at 0 K, whether or not that survives to this temperature.", "The force constants were fitted to the forces in 142 randomly displaced supercells, with Born charges found by perturbation theory in our DFT code with r²SCAN.", "The strongest bonds set the cubic forces' share, which says little of a loosely held atom.", "The carriers' medians are weighted by the heat that each mode carries, and that of the free path needn't be the product of the other two. These medians follow whichever modes still carry the heat, so more scattering can raise them.", "Branches are counted from the lowest at each wavevector.", "The phonons' mesh has 990 wavevectors, and a listed mode's share of the heat is that of all its equivalent wavevectors together. The modes nearest Γ also stand for the longer waves that the mesh misses, so their shares, and those of the lowest frequencies, depend on the mesh. The four-phonon rates are sampled at random, so the lifetime and share of a mode that is scattered mostly that way can be far off.", "Tunnelling between branches is in the conductivity, and is left out of the shares of the heat and of the medians. Tunnelling isn't calculated again for any figure in grains, with one isotope or without four-phonon scattering.", "The grains' walls are taken to scatter every phonon.", "Wavevectors q are in the reciprocal axes of the conventional cell.", "The remaining notes are on the crystal's structure and ground state.", "The gap in r²SCAN is typically 20 to 30% too narrow, by our tests."], "caution": "The crystal's structure or ground state is in some doubt; see the notes after the results.", "structure": {"cell": {"a": 6.727, "b": 11.829, "c": 6.696, "beta": 108.6}, "sites": [["Ga", "4a", 0, 0.085, 0], ["Ga", "4a", 0.032, 0.2514, 0.5036], ["Se", "4a", 0.1342, 0.4146, 0.3631], ["Se", "4a", 0.145, 0.2565, 0.8898], ["Se", "4a", 0.1617, 0.0782, 0.3849]], "relaxed_in": "r²SCAN", "starting_structure": "a measured one from the Crystallography Open Database"}, "values": {"conductivity_W_per_m_K": 2.5, "conductivity_by_axis_W_per_m_K": {"a": 2.6, "b": 2.1, "c": 2.9}, "principal_conductivities_W_per_m_K": [2.1, 2.3, 3.0], "isotopically_pure_conductivity_W_per_m_K": 2.5, "conductivity_in_100_nm_grains_W_per_m_K": 1.7, "lattice_thermal_diffusivity_mm2_per_s": 1.5, "isochoric_heat_capacity_MJ_per_m3_K": 1.62, "heat_carriers": {"median_free_path_nm": 40, "median_speed_km_per_s": 2.0, "median_lifetime_ps": 18, "percent_of_heat_capacity_that_carries_half_the_heat": 1.0}, "frequency_below_which_heat_is_carried_cm-1": {"50%": 36, "90%": 82}, "percent_of_heat_by_frequency_cm-1": {"0 to 20": 19, "20 to 30": 20, "30 to 40": 19, "40 to 50": 19, "50 to 60": 8, "60 to 70": 2, "70 to 80": 2, "80 to 90": 4, "90 to 100": 2, "over 100": 5}, "percent_of_heat_by_branch": {"1": 35, "2": 27, "3": 23, "4": 2, "5": 1, "6": 1, "7 to 30": 12}, "modes_that_carry_the_most_heat": [{"branch": 1, "at": "q = (0, 1/5, 1/11)", "equivalent_wavevectors": 4, "frequency_cm-1": 14, "speed_km_per_s": 2.4, "lifetime_ps": 71, "percent_of_heat": 1.8}, {"branch": 3, "at": "q = (0, 1/5, 1/11)", "equivalent_wavevectors": 4, "frequency_cm-1": 26, "speed_km_per_s": 3.5, "lifetime_ps": 31, "percent_of_heat": 1.7}, {"branch": 3, "at": "q = (0, 1/5, 0)", "equivalent_wavevectors": 2, "frequency_cm-1": 19, "speed_km_per_s": 3.2, "lifetime_ps": 55, "percent_of_heat": 1.6}, {"branch": 3, "at": "q = (1/9, 0, −1/11)", "equivalent_wavevectors": 2, "frequency_cm-1": 21, "speed_km_per_s": 3.2, "lifetime_ps": 57, "percent_of_heat": 1.6}, {"branch": 3, "at": "q = (1/9, 1/5, 0)", "equivalent_wavevectors": 4, "frequency_cm-1": 27, "speed_km_per_s": 3.3, "lifetime_ps": 30, "percent_of_heat": 1.5}, {"branch": 1, "at": "q = (1/9, 1/5, 0)", "equivalent_wavevectors": 4, "frequency_cm-1": 15, "speed_km_per_s": 2.3, "lifetime_ps": 52, "percent_of_heat": 1.2}, {"branch": 2, "at": "q = (1/9, 0, 0)", "equivalent_wavevectors": 2, "frequency_cm-1": 11, "speed_km_per_s": 2.1, "lifetime_ps": 100, "percent_of_heat": 1.2}, {"branch": 3, "at": "q = (1/9, 0, 0)", "equivalent_wavevectors": 2, "frequency_cm-1": 22, "speed_km_per_s": 3.6, "lifetime_ps": 34, "percent_of_heat": 1.2}], "heat_capacity_weighted_anharmonic_linewidth_percent_of_frequency": 2.5, "cubic_forces_at_classical_thermal_displacements_percent_of_harmonic": 25, "four_phonon_percent_of_heat_carrying_phonons_scattering": 16, "tunnelling_percent_of_conductivity": 5}, "ground_state": {"method": "r²SCAN", "program": "our DFT code", "energy_above_hull_meV_per_atom": 0, "magnetic_order": "none"}, "notes_on_the_results": {"notes": ["The direction of the lowest principal value lies along b.", "The conductivity would be 23% higher without four-phonon scattering, and unchanged in the relaxation-time approximation.", "Our own correction for the longest sound waves, which phono3py's mesh samples poorly, gives 11% of the conductivity.", "A separate calculation of its harmonic spectrum, by frozen waves, found no imaginary mode at its own wavevectors.", "The remaining notes are on the crystal's structure and ground state.", "Only estimates put some other structures of this formula higher, so one may still be lower. They rest partly on a stored DFT result in VASP's r²SCAN, shifted by a fit to the scale of our DFT code's r²SCAN, and partly on a structure that a learned potential relaxed, and DFT didn't."]}, "run_times": {"this_property": ["Drawing of randomly displaced supercells: 1 s on 4 vCPUs (Intel Xeon).", "Our DFT code, r²SCAN single point, 128 runs: from 11 s (30 atoms, 2×2×2 k-mesh) to 3.6 min (50 atoms, 6 k-points) on 4 vCPUs, summing to 1.8 h.", "Our DFT code, r²SCAN single point, 18 runs: from 9 s (50 atoms, 6 k-points) to 51 s (50 atoms, 9 k-points) on 16 vCPUs, summing to 6.1 min.", "Our DFT code, r²SCAN DFPT permittivity and Born charges with their ground state (10 atoms, 4×4×4 k-mesh, 6×6×6 k-mesh for the density and further k-points of its own for the field's response): 11 min on 4 vCPUs (Intel Xeon Platinum 8175M).", "phono3py and FourPhonon, phonon Boltzmann transport with three-phonon scattering and randomly sampled four-phonon processes, after a fit of force constants to given forces (10 atoms, 990 three-phonon q-points): 5.8 min on 16 vCPUs (AMD EPYC).", "Together these used 11 vCPU-hours."]}}